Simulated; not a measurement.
{"formula": "Sr2RuO4", "space_group": "I4/mmm", "property": "the elastic constants, and the bulk, shear and Young's moduli", "method": {"name": "small strains, starting from the crystal as relaxed in r²SCAN+rVV10", "program": "our DFT code", "run_in": "r²SCAN+rVV10", "as_run": ["Our DFT code strained the relaxed crystal, in r²SCAN+rVV10."], "in_general": "The cell is strained slightly along each independent direction, its atoms are relaxed, and the elastic constants are read from the stresses, in the ground state's own method and magnetic order. The moduli are Hill's means for a dense polycrystal at 0 K. They say how a perfect crystal gives at first, and nothing of when it yields or breaks. Our DFT code, VASP or ABINIT gives the forces and stresses, and our own scripts fit the constants to them. Outside our DFT code they also relax the atoms, and they correct VASP's stress for its cutoff.", "caveats": ["The ground state's runs didn't search the filling of the open d or f shell, so a state of lower energy, perhaps with a gap, may have been missed."]}, "notes": ["Our DFT code strained the relaxed crystal, in r²SCAN+rVV10."], "structure": {"cell": {"a": 3.874, "c": 12.652}, "sites": [["Sr", "4e", 0, 0, 0.3538], ["Ru", "2a", 0, 0, 0], ["O", "4c", 0, 0.5, 0], ["O", "4e", 0, 0, 0.1621]], "relaxed_in": "r²SCAN+rVV10", "starting_structure": "a measured one from the Crystallography Open Database"}, "values": {"bulk_modulus_in_GPa": 149, "shear_modulus_in_GPa": 78, "Young's_modulus_in_GPa": 200}, "notes_on_the_results": {"notes": ["Elastic constants in GPa (atoms relaxed under strains of about 2%, x along a and y in the plane of a and b, averaged over magnetic domains): C₁₁ = 304, C₁₂ = 76.1, C₁₃ = 79.6, C₃₃ = 268, C₄₄ = 65.1, C₆₆ = 60.6.", "A polycrystal, by Hill's mean: bulk modulus 149 GPa, shear modulus 78.3 GPa, Young's modulus 200 GPa, Poisson's ratio 0.28."]}, "run_times": {"this_calculation": ["Our DFT code, r²SCAN+rVV10 relaxation in a fixed cell for the elastic constants, 9 runs (28 atoms, 12×12×12 k-mesh, spin-polarised): from 18 min (7 steps) to 66 min (6 steps) on 32 vCPUs, summing to 5.7 h."]}}